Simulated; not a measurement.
{"formula": "CuAgZnGa", "space_group": "F-43m", "property": "optical response and colour of a metal", "method": {"name": "r²SCAN", "program": "dft", "known_error": "In our tests on 21 metals, its reflectance near 633 nm missed the measured one by 4 percentage points in the median, but by 19 to 28 in copper, TiN and AuAl₂, and in an earlier test by 38 in VN."}, "notes": ["The spectrum is that of independent particles, without local fields or spin–orbit coupling. The free electrons' damping isn't calculated, but taken as 0.1 eV. The transitions between bands are smeared by 0.1 eV, and their lifetimes, which would smooth peaks and dips, are left out.", "A reflectance is a flat surface's at normal incidence, and the colour is that of its mirror reflection in daylight. They and ε are means over polarisations. The film is free-standing and has that mean ε, and the sunlight is AM1.5G. The sphere is far smaller than the wavelength, and a value for a range is a mean over photon energy.", "r²SCAN puts the filled d bands of Cu and Ag too high, so any transitions from them begin too low, in a true metal by some tenths of an eV.", "The lowest plasmon is taken as the first energy at which ε₁ rises through zero with an ε₂ under 2, or under 5 if that zero is sharp. The strongest peak of energy loss can lie far higher. Over 8 eV ε₁ often grazes zero, so the plasmon can be many eV wide, and another zero could have counted. Its energy hasn't been tested against measurement."], "structure": {"cell": {"a": 6.14}, "sites": [["Cu", "4a", 0, 0, 0], ["Ag", "4b", 0.5, 0.5, 0.5], ["Zn", "4c", 0.25, 0.25, 0.25], ["Ga", "4d", 0.75, 0.75, 0.75]], "relaxed_in": "r²SCAN", "starting_structure": "a calculated one from the Open Quantum Materials Database"}, "values": {"unscreened_plasma_energy_of_free_electrons_eV": 8.29, "lowest_plasmon_eV": 13.02, "interband_onset_eV": null, "reflectance_percent": {"450 nm": 69, "550 nm": 69, "633 nm": 69, "650 nm": 69}, "permittivity_at_633_nm": {"ε1": -14, "ε2": 27}, "interband_ε2": {"0.5 eV": 29, "0.75 eV": 11, "1 eV": 5.7, "1.25 eV": 10, "1.5 eV": 30, "2 eV": 25, "3 eV": 13, "5 eV": 4.8}, "plasmonic_quality_−ε1/ε2_at_633_nm": 0.52, "colour_CIELAB": {"L*": 87, "a*": 0, "b*": 0, "C*": 0}, "sunlight_absorbed_by_an_opaque_piece_percent": 26, "daylight_through_a_10_nm_film_percent": 16, "absorption_of_a_small_sphere_in_water_um2_per_um3": {"400 to 700 nm": 11, "700 to 1350 nm": 4.1}, "mean_interband_ε2_from_800_to_2500_nm": 15}, "ground_state": {"method": "r²SCAN", "program": "dft", "energy_above_hull_meV_per_atom": 121, "magnetic_order": "none"}, "notes_on_the_results": {"notes": ["With the transitions between bands, the lowest plasmon lies at 13.02 eV, where the mean ε₁ rises through zero and ε₂, with the free electrons' part, is 1.1.", "Up to 8 eV, the mean ε₂ of the transitions between bands has a local peak of 31 at 1.6 eV. It is already over 1 at 0.3 eV, the lowest energy that is looked at, so no onset is given. A clear window, in which it stays under 1 just above the plasmon, is looked for only where the plasmon lies under 5 eV.", "Between 0.5 and 5 eV, a small sphere of it in water absorbs with its most prominent peak at 1.28 eV, where its cross-section for each volume is 7.7 μm² per μm³ and ε is −9.3 + 16i. By 5 eV that cross-section has risen further, to 107. The sphere's plasmon needs ε₁ near −3.5 and a small ε₂."]}, "run_times": {"this_property": ["r²SCAN single point with independent-particle optics (4 atoms, 1,024 k-points, 51 bands, k·p interpolation between the k-points): 37 s on 4 vCPUs (Intel Xeon)."]}}